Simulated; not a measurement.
{"formula": "Ta4NbIr5", "space_group": "P4/mmm", "property": "relaxed structure and formation energy", "method": {"name": "r²SCAN", "program": "dft", "known_error": "On alloys and other crystals with few anions or none in our tests, it missed measured formation enthalpies by 0.05 eV per atom and volumes by 1.5% on average. Its competing phases and elements may have used any of our builds. Put on one zero, their energies agreed within 0.13 meV per atom in nine of ten, but about one magnetic run in fifty ended in another state."}, "notes": ["A learned potential took the relaxation's first steps, and DFT finished it. No distortion of lower symmetry was looked for, except any that an order of spins or orbitals brings, so the crystal may be unstable against one.", "The values with spin–orbit coupling rest on a further run, with no atom moved. All the others leave it out.", "The hull is built from a list of measured and predicted phases of these elements, in the same method. Most of those were relaxed by a learned potential and then loosely by DFT, which in a few left the potential's cell as it was.", "In our tests the cohesive energies of 22 transition metals missed by 0.4 eV per atom on average, and a compound carries its elements' errors in proportion.", "The states at the Fermi level are averaged over about 0.1 eV.", "A label such as Ta1 counts that element's sites, in the structure's order.", "The formation energy is relative to bcc Ta, bcc Nb and fcc Ir.", "Our list of phases has no other structure of this formula, so none was compared."], "values": {"formation_energy_eV_per_atom": -0.638, "energy_above_hull_meV_per_atom": 8, "cohesive_energy_eV_per_atom": 8.03, "band_gap_eV": 0.0, "states_at_fermi_level_per_eV_per_atom": 0.7, "unenhanced_sommerfeld_coefficient_mJ_per_K2_per_mol_of_atoms": 1.66, "density_g_per_cm3": 18.64, "volume_Å3_per_atom": 15.83, "magnetic_order": "none", "formation_energy_with_spin_orbit_eV_per_atom": -0.641, "band_gap_with_spin_orbit_eV": 0.0, "states_at_fermi_level_with_spin_orbit_per_eV_per_atom": 0.72, "dimensions_of_bonding": 3, "is_polar": false, "nearest_neighbours_Å": {"Ta–Ir": 2.78, "Nb–Ir": 2.82}, "neighbours": {"Ta1": "8 Ir (4 at 2.78 and 4 at 2.80 Å) and 4 Ta at 2.87 Å [cuboctahedron]", "Ta2": "8 Ir (4 at 2.79 and 4 at 2.80 Å) and 4 Ta at 2.87 Å [cuboctahedron]", "Nb": "8 Ir at 2.82 Å and 4 Nb at 2.87 Å [cuboctahedron]", "Ir1": "8 Ta at 2.79 Å and 4 Ir at 2.87 Å [cuboctahedron]", "Ir2": "4 Ta at 2.78 Å, 4 Nb at 2.82 Å and 4 Ir at 2.87 Å [cuboctahedron]", "Ir3": "8 Ta at 2.80 Å and 4 Ir at 2.87 Å [cuboctahedron]"}, "shortest_distances_of_other_pairs_Å": {"Ta–Nb": 3.85}, "lowest_mixture_of_other_formulas": [{"formula": "Ta2NbIr3", "space_group": "Imma", "share_of_atoms": 0.6, "formation_energy_eV_per_atom": -0.643, "structure_is_from": "Alexandria"}, {"formula": "TaIr", "space_group": "Cmcm", "share_of_atoms": 0.4, "formation_energy_eV_per_atom": -0.652, "structure_is_by_analogy": true}], "energy_above_that_mixture_meV_per_atom": 8}, "structure": {"cell": {"a": 2.868, "c": 19.256}, "sites": [["Ta", "2g", 0, 0, 0.2001], ["Ta", "2g", 0, 0, 0.4001], ["Nb", "1a", 0, 0, 0], ["Ir", "1d", 0.5, 0.5, 0.5], ["Ir", "2h", 0.5, 0.5, 0.1017], ["Ir", "2h", 0.5, 0.5, 0.3001]], "relaxed_in": "r²SCAN", "before_relaxation": {"source": "a calculated one from the Alexandria database", "space_group": "P4/mmm", "cell": {"a": 2.891, "c": 19.292}, "sites": [["Ta", "2g", 0, 0, 0.2004], ["Ta", "2g", 0, 0, 0.4002], ["Nb", "1a", 0, 0, 0], ["Ir", "1d", 0.5, 0.5, 0.5], ["Ir", "2h", 0.5, 0.5, 0.1016], ["Ir", "2h", 0.5, 0.5, 0.3003]]}}, "notes_on_the_results": {"notes": ["The TaIr in the mixture lies 11 meV per atom below a measured form, which is in space group Pmma (COD 1523600).", "The relaxed crystal is itself among the listed phases, one from Alexandria.", "No lower state came from starting with parallel or opposed spins."]}, "run_times": {"relaxation_and_ground_state": ["The learned potential PET-MAD, first guess at the structure, which DFT may not use (10 atoms): 9 s on 4 vCPUs (AMD EPYC).", "r²SCAN single point, 14 runs (10 atoms): from 7 s (196 k-points, light settings) to 34 s (196 k-points, spin-polarised, light settings) on 4 vCPUs, summing to 3.5 min.", "r²SCAN relaxation (10 atoms, 242 k-points, 5 steps): 15 s on 4 vCPUs (AMD EPYC).", "r²SCAN single point with band energies (10 atoms, 288 k-points, bands at 155 k-points): 13 s on 16 vCPUs (AMD EPYC).", "r²SCAN single point with density of states (10 atoms, 162 k-points, 1,296-point k-mesh for the density of states): 17 s on 4 vCPUs (AMD EPYC).", "r²SCAN+SOC single point with density of states (10 atoms, 162 k-points, 1,296-point k-mesh for the density of states): 17 s on 16 vCPUs (AMD EPYC).", "Together these used 25 vCPU-minutes."]}}